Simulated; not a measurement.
{"formula": "Sr2Ag5Al5", "space_group": "Amm2", "property": "relaxed structure and formation energy", "method": {"name": "r²SCAN", "program": "dft", "known_error": "On alloys and other crystals with few anions or none in our tests, it missed measured formation enthalpies by 0.05 eV per atom and volumes by 1.5% on average. Its competing phases and elements may have used any of our builds. Put on one zero, their energies agreed within 0.13 meV per atom in nine of ten, but about one magnetic run in fifty ended in another state."}, "notes": ["A learned potential took the relaxation's first steps, and DFT finished it. No distortion of lower symmetry was looked for, except any that an order of spins or orbitals brings, so the crystal may be unstable against one.", "The hull is built from a list of measured and predicted phases of these elements, in the same method. Most of those were relaxed by a learned potential and then loosely by DFT, which in a few left the potential's cell as it was.", "In our tests the cohesive energies of 22 transition metals missed by 0.4 eV per atom on average, and a compound carries its elements' errors in proportion.", "The states at the Fermi level are averaged over about 0.1 eV.", "A label such as Sr1 counts that element's sites, in the structure's order.", "The formation energy is relative to fcc Sr (ferromagnetic in r²SCAN, unlike the real metal; the moments lower that metal by about 8 meV per Sr atom), fcc Ag and fcc Al."], "caution": "Some of these results are doubtful; see the notes after them.", "values": {"formation_energy_eV_per_atom": -0.289, "energy_above_hull_meV_per_atom": 0, "cohesive_energy_eV_per_atom": 3.28, "band_gap_eV": 0.0, "states_at_fermi_level_per_eV_per_atom": 0.3, "unenhanced_sommerfeld_coefficient_mJ_per_K2_per_mol_of_atoms": 0.7, "density_g_per_cm3": 5.55, "volume_Å3_per_atom": 21.17, "magnetic_order": "none", "dimensions_of_bonding": 3, "is_polar": true, "nearest_neighbours_Å": {"Ag–Al": 2.61, "Sr–Ag": 3.35, "Sr–Al": 3.4}, "neighbours": {"Sr1": "9 Ag (7 at 3.35 to 3.40 and 2 at 4.04 Å), 10 Al (2 at 3.49, 4 at 3.65 and 4 at 3.94 Å) and 2 Sr at 4.18 Å", "Sr2": "9 Al (1 at 3.40, 4 at 3.76 and 4 at 3.77 Å), 10 Ag (8 at 3.42 to 3.53 and 2 at 4.18 Å) and 2 Sr at 4.18 Å", "Ag1": "6 Al (4 at 2.68 and 2 at 2.95 Å), 2 Ag at 2.85 Å and 3 Sr (1 at 3.35 and 2 at 3.53 Å)", "Ag2": "4 Al (2 at 2.61 and 2 at 2.76 Å), 3 Ag (1 at 2.85 and 2 at 3.03 Å) and 4 Sr (1 at 3.38, 2 at 3.43 and 1 at 4.04 Å)", "Ag3": "5 Al (1 at 2.61, 2 at 2.62 and 2 at 2.79 Å), 2 Ag at 3.03 Å and 4 Sr (2 at 3.40, 1 at 3.42 and 1 at 4.18 Å) [1 more Ag at 3.97 Å]", "Al1": "4 Ag (2 at 2.61 and 2 at 2.95 Å), 4 Al at 2.74 Å and 3 Sr (1 at 3.40 and 2 at 3.49 Å)", "Al2": "5 Ag at 2.61 to 2.79 Å, 3 Al (1 at 2.71, 1 at 2.72 and 1 at 2.74 Å) and 3 Sr (1 at 3.65, 1 at 3.76 and 1 at 3.77 Å)"}, "lowest_mixture_of_other_formulas": [{"formula": "SrAg2Al3", "space_group": "P6/mmm", "share_of_atoms": 0.625, "formation_energy_eV_per_atom": -0.302, "structure_is_from": "Alexandria"}, {"formula": "Sr2Ag6Al3", "space_group": "R-3c", "share_of_atoms": 0.321, "formation_energy_eV_per_atom": -0.286, "structure_is_by_analogy": true}, {"formula": "SrAg8Al4", "space_group": "I4/mmm", "share_of_atoms": 0.054, "formation_energy_eV_per_atom": -0.176, "structure_is_from": "OQMD"}], "energy_above_that_mixture_meV_per_atom": 0}, "structure": {"cell": {"a": 5.433, "b": 10.657, "c": 8.776}, "sites": [["Sr", "2a", 0, 0, 0], ["Sr", "2b", 0.5, 0, 0.3621], ["Ag", "2a", 0, 0, 0.6185], ["Ag", "4d", 0, 0.1949, 0.3954], ["Ag", "4e", 0.5, 0.1863, 0.9434], ["Al", "2b", 0.5, 0, 0.7494], ["Al", "8f", 0.2503, 0.2132, 0.6676]], "relaxed_in": "r²SCAN", "before_relaxation": {"source": "a guess, made by putting other elements into another crystal's structure, and relaxing or resizing it with learned potentials", "space_group": "Amm2", "cell": {"a": 5.4, "b": 10.7, "c": 8.767}, "sites": [["Sr", "2a", 0, 0, 0], ["Sr", "2b", 0.5, 0, 0.3525], ["Ag", "2a", 0, 0, 0.6125], ["Ag", "4d", 0, 0.1896, 0.3915], ["Ag", "4e", 0.5, 0.1835, 0.9427], ["Al", "2b", 0.5, 0, 0.7463], ["Al", "8f", 0.2507, 0.2131, 0.666]]}}, "notes_on_the_results": {"notes": ["Learned potentials relaxed some other structures of this formula and put them higher, and DFT didn't calculate them, so one may still be lower. The nearest is in space group Pmmm, and is estimated to lie about 15 meV per atom higher.", "The relaxed crystal is itself among the listed phases, one built by analogy with a form of Ba₂Ag₅Al₅.", "No lower state came from starting with parallel spins.", "Its electrons could fill whole bands, but these overlap the next by at least 1.18 eV."]}, "run_times": {"relaxation_and_ground_state": ["The learned potential PET-MAD, first guess at the structure, which DFT may not use (12 atoms): 11 s on 4 vCPUs (AMD EPYC).", "r²SCAN single point, 4 runs (12 atoms): from 14 s (128 k-points, light settings) to 31 s (128 k-points, spin-polarised, light settings) on 4 vCPUs (AMD EPYC), summing to 94 s.", "r²SCAN single point (12 atoms, 360 k-points): 14 s on 16 vCPUs (AMD EPYC).", "r²SCAN relaxation (12 atoms, 180 k-points, 5 steps): 14 s on 16 vCPUs (AMD EPYC).", "r²SCAN single point with band energies (12 atoms, 192 k-points, bands at 144 k-points): 19 s on 16 vCPUs (AMD EPYC).", "Together these used 20 vCPU-minutes."]}}